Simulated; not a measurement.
{"material": "amorphous Hf₆₇Si₁₄Ba₁₃Al₆ oxide", "nominal_atomic_percent": {"Al": 2.11, "Ba": 4.58, "Hf": 23.59, "O": 64.79, "Si": 4.93}, "how_its_cells_were_made": "The learned potential PET-MAD-S 1.6 cooled 6 melts of about 100 atoms (starting temperature 4000 to 4500 K) at 89 to 99 K/ps, with its pressure corrected to DFT's, to 45% of their starting temperature, and then to 300 K in a few ps. VASP, in r²SCAN+rVV10 without spin, then relaxed each glass's atoms and volume at 0 K. Springs kept the hot anions from pairing. So fast a quench leaves more disorder than a real glass has, and the composition may really crystallise or unmix.", "cell": "Number 5 of 6. One cell's values scatter about the glass's.", "atoms_in_the_cell": {"Al": 2, "Ba": 4, "Hf": 24, "O": 65, "Si": 5}, "structure": {"method": "A learned potential's quench, last relaxed in r²SCAN+rVV10 by our DFT code.", "cubic_cell_side_angstrom": 10.993, "positions_angstrom": {"Al": [[8.83, 7.92, 10.35], [3.47, 5.26, 2.84]], "Ba": [[2.9, 10.67, 7.59], [9.64, 6.67, 2.25], [3.78, 3.15, 5.69], [6.12, 6.95, 4.34]], "Hf": [[3.79, 2.3, 10.17], [3.59, 6.75, 7.56], [8.95, 6.94, 7.08], [2.11, 0.49, 3.66], [3.9, 9.98, 0.77], [7.03, 1.14, 7.77], [6.02, 4.53, 8.45], [2.52, 7.61, 4.86], [5.26, 0.01, 4.12], [8.38, 3.93, 6.17], [10.11, 0.14, 9.11], [0.94, 2.78, 9.11], [5.65, 8.42, 9.45], [8.76, 3.28, 2.87], [4.2, 5.97, 10.8], [10.66, 0.94, 1.35], [0.59, 6.07, 9.92], [10.8, 9.21, 4.17], [0.47, 5.17, 4.93], [1.09, 3.79, 1.75], [8.35, 0.17, 5.04], [10.76, 1.75, 5.8], [6.98, 1.62, 0.04], [7.48, 10.0, 2.02]], "O": [[2.19, 5.74, 5.95], [8.59, 10.68, 7.33], [8.11, 4.83, 1.68], [9.41, 1.79, 4.11], [10.9, 1.56, 10.31], [10.71, 7.81, 10.78], [4.68, 8.16, 0.17], [10.39, 10.81, 5.43], [9.05, 9.39, 9.28], [5.7, 1.72, 9.33], [6.55, 3.08, 7.15], [10.21, 2.88, 1.44], [3.62, 0.35, 5.21], [1.89, 8.04, 6.99], [4.9, 1.95, 3.56], [6.12, 5.87, 0.39], [2.0, 3.14, 10.8], [8.1, 8.52, 0.84], [10.51, 3.75, 6.11], [4.49, 4.23, 9.79], [0.49, 9.78, 8.29], [6.4, 0.28, 5.92], [6.48, 10.08, 8.52], [2.06, 4.45, 3.53], [5.0, 4.39, 2.97], [7.57, 7.77, 8.9], [0.55, 7.09, 4.26], [3.46, 0.29, 10.4], [6.98, 2.61, 1.96], [8.78, 9.46, 3.72], [0.25, 10.92, 3.02], [1.84, 9.49, 4.51], [0.15, 8.63, 2.19], [3.65, 6.87, 3.41], [10.52, 4.43, 3.3], [5.91, 9.27, 3.16], [3.67, 10.73, 2.59], [7.16, 0.5, 3.48], [0.38, 5.36, 0.72], [3.03, 5.17, 1.17], [1.56, 1.8, 2.08], [4.83, 2.47, 0.93], [0.11, 1.41, 7.77], [8.25, 1.18, 9.45], [2.14, 9.01, 0.54], [10.86, 10.31, 0.08], [7.73, 8.44, 6.59], [7.28, 3.81, 10.26], [8.6, 0.61, 1.17], [0.12, 4.51, 8.85], [1.52, 1.93, 4.98], [10.37, 8.38, 6.2], [7.76, 5.34, 7.54], [8.61, 1.9, 6.47], [9.39, 5.87, 5.53], [2.53, 6.33, 9.45], [7.67, 4.09, 4.41], [4.25, 7.68, 5.9], [2.77, 2.33, 8.36], [4.69, 5.08, 7.04], [8.72, 6.12, 10.53], [10.64, 7.16, 8.29], [6.06, 10.81, 0.65], [4.07, 8.62, 8.41], [5.25, 6.51, 8.95]], "Si": [[5.42, 2.92, 2.39], [7.88, 9.33, 8.03], [0.54, 8.95, 0.67], [0.39, 8.42, 7.46], [7.57, 5.14, 0.19]]}}, "density": {"method": "The volume that VASP's r²SCAN+rVV10 gave after the learned potential's quench.", "known_error": "It was 4% from the measured density (root mean square) in 45 oxide glasses and dense films.", "g_per_cm3": 7.58}, "thermal_conductivity": {"method": "Calculated by the harmonic theory of Allen and Feldman, in r²SCAN+rVV10 without spin, by our plane-wave PAW DFT code. That relaxed the cell's atoms again at its volume, to 0.003 eV/Å, and found its force constants by perturbation theory, at 500 eV and Γ. They were interpolated to 4×4×4 wavevectors, with the long-ranged forces of the Born charges. A mode's diffusivity sums its couplings to the others by the heat flux, and we gave that sum's delta function a Gaussian's standard deviation of 1.1 meV, which is four spacings of the lower half of the modes. The modes have Bose–Einstein statistics, and the structure is frozen at every temperature. Anharmonicity, the long free paths of sound waves, any electrons' heat and a film's interfaces are left out.", "known_error": "It usually reads low, and it failed its check on films. For about 55 bulk oxide glasses at room temperature, it gave a median 0.8 of the measured value, and 0.65 to 1.1 for eight in ten. About a quarter of those were measured as diffusivities, which we multiplied by our own heat capacities. For 19 oxide and nitride films the median was 0.8 too, but that range was 0.5 to 1.6, and it predicted the changes between one laboratory's films no better than assuming none. In–Zn and In–Ga–Zn oxides read 0.45 to 0.75, and no oxide of Hf or Zr could be checked. Other temperatures are nearly unchecked, and the cold values can be much lower still, as Si₃N₄'s was at 100 K.", "at_300_k_w_per_m_k": 0.7, "along_x_y_and_z_at_300_k_w_per_m_k": [0.713, 0.713, 0.674], "by_temperature_w_per_m_k": {"100 K": 0.346, "150 K": 0.474, "200 K": 0.573, "250 K": 0.646, "300 K": 0.7, "400 K": 0.768, "500 K": 0.807, "600 K": 0.831}}, "dielectric_response": {"method": "Perturbation theory in r²SCAN+rVV10 by our DFT code, on a shifted 2×2×2 mesh, with the ions' part from the harmonic modes at Γ. One soft mode can dominate that part in a cell.", "known_error": "These weren't themselves checked against measurements. In 356 oxide cells both constants were a median 2% above those of a method in VASP, whose static constant erred by about 25% against measured oxides. That one was 1.6 to 1.8 times too high for five of nine films with much La or Zr, and only 0.4 to 0.6 of the four highest measured constants, those of Nb₂O₅, SrTa₂O₆, LaLuO₃ and a bismuth borate.", "electronic_dielectric_constant": 3.8, "static_dielectric_constant": 15.3, "mean_born_charges_e": {"Al": 2.92, "Ba": 2.84, "Hf": 4.82, "O": -2.31, "Si": 3.44}}, "run_times": ["r²SCAN+rVV10 relaxation, perturbation theory with a field and Allen–Feldman sums in our DFT code (100 atoms): 687 s on 16 vCPUs (AMD EPYC)."]}